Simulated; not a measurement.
{"formula": "Au6Zn2Al", "space_group": "C2/m", "property": "plasma frequency and Fermi velocity", "method": {"name": "r²SCAN", "program": "The DFT code and BoltzTraP2 26.3.1", "known_error": "In our tests on 28 metals, its plasma frequencies missed the measured ones by 13% in the median and were mostly too high, most of all in the magnets Fe and FeSn, at 1.7 and 2.6 times the measured."}, "notes": ["BoltzTraP2 interpolated the bands from 3032 irreducible k-points. The sums over the Fermi surface are at 300 K, without spin–orbit coupling. The plasma frequency is Drude's, unscreened. All electrons are taken to have one mean free path λ, which isn't calculated. Correlations that make electrons heavier are left out."], "caution": "The crystal's structure or ground state is in some doubt; see the notes after the results.", "structure": {"cell": {"a": 9.426, "b": 4.155, "c": 9.488, "beta": 127.25}, "sites": [["Au", "4i", 0.1878, 0, 0.876], ["Au", "4i", 0.324, 0, 0.3408], ["Au", "4i", 0.4361, 0, 0.7844], ["Zn", "4i", 0.1127, 0, 0.4502], ["Al", "2a", 0, 0, 0]], "relaxed_in": "r²SCAN", "starting_structure": "a calculated one from the Alexandria database"}, "values": {"plasma_frequency_eV": 6.62, "rms_fermi_velocity_1e5_m_per_s": 11.9, "resistivity_times_mean_free_path_1e-16_ohm_m2": 14.0, "lowest_plasma_frequency_eV": 6.07, "highest_plasma_frequency_eV": 6.88, "resistivity_times_mean_free_path_along_best_axis_1e-16_ohm_m2": 13.2, "resistivity_times_mean_free_path_along_worst_axis_1e-16_ohm_m2": 15.7}, "ground_state": {"method": "r²SCAN", "program": "dft", "energy_above_hull_meV_per_atom": 22, "magnetic_order": "none"}, "notes_on_the_results": {"notes": ["The plasma frequency is 6.88 eV along b, 6.86 at 13° from the normal to the ab plane and 6.07 at 13° from a, with a root mean square of 6.62. On their own k-mesh, these sums have 0.19 states per eV and atom at the Fermi level.", "The resistivity times λ is 13.2 × 10⁻¹⁶ Ω m² along b, 13.4 at 15° from the normal to the ab plane and 15.7 at 15° from a, with a harmonic mean of 14.0.", "The remaining notes are on the crystal's structure and ground state.", "The crystal's relaxation moved far from the starting structure."]}, "run_times": {"this_property": ["r²SCAN single point with band energies, 9 runs (9 atoms, 375 k-points): from 13 s (bands at 134 k-points) to 32 s (bands at 1,010 k-points) on 16 vCPUs, summing to 3.1 min.", "BoltzTraP2, band interpolation and Boltzmann transport, 4 runs (9 atoms, 6 bands): from 13 s (134 irreducible k-points) to 43 s (3,032 irreducible k-points) on 4 vCPUs (AMD EPYC), summing to 85 s.", "Together these used 56 vCPU-minutes."]}}